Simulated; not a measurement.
{"formula": "ZrCl4", "space_group": "P2/c", "property": "relaxed structure and ground state", "method": {"name": "LDA", "program": "dft", "in_general": "The crystal is relaxed with density functional theory in a plane-wave PAW code, using LDA, the local density approximation, with spin. DFT starts from a learned potential's guess (PET-MAD or PET-OMat) where that lies near the starting structure, and from the starting structure too where the guess goes far. A few collinear magnetic orders are tried wherever a moment survives, and the relaxation keeps the starting symmetry unless such an order lowers it. All this is at 0 K, for perfectly ordered crystals, without zero-point energy, spin–orbit coupling, a Hubbard U or long-range dispersion forces.", "caveats": ["Its PAW files were made for PBE, and in tests two programs' LDA formation energies typically differed by 0.01 eV per atom, and by 0.02 in oxides.", "A structure of 1931 has it as cubic. This is the accepted monoclinic one, with chains of octahedra."]}, "structure": {"cell": {"a": 6.144, "b": 7.147, "c": 6.074, "beta": 109.17}, "sites": [["Zr", "2e", 0, 0.1689, 0.25], ["Cl", "4g", 0.2346, 0.1106, 0.9959], ["Cl", "4g", 0.2629, 0.3729, 0.4905]], "relaxed_in": "LDA", "starting_structure": "a measured one from the Crystallography Open Database", "before_relaxation": {"space_group": "P2/c", "cell": {"a": 6.361, "b": 7.407, "c": 6.256, "beta": 109.3}, "sites": [["Zr", "2e", 0, 0.1641, 0.25], ["Cl", "4g", 0.2263, 0.1076, 0.9978], ["Cl", "4g", 0.2552, 0.3629, 0.4795]]}}, "values": {"volume_Å3_per_atom": 25.19, "density_g_per_cm3": 3.07, "formation_energy_eV_per_atom": -2.011, "band_gap_eV": 3.34, "least_direct_gap_eV": 3.37, "magnetic_order": "none"}, "measured": ["Measured at an unlisted temperature: a = 6.361 Å, b = 7.407 Å, c = 6.256 Å and β = 109.30° (Krebs, Zeitschrift für anorganische und allgemeine Chemie 378, 263, 1970; COD 1537550). The relaxed volume is 9.4% smaller. In the measured cell, the relaxed fractional coordinates put every atom within 0.11 Å of its measured place."], "notes_on_the_results": {"notes": ["Relaxed ZrCl₄: space group P2/c, 10 atoms in the primitive cell, 25.19 Å³ per atom, 3.07 g/cm³", "Neighbours: Zr has 6 Cl (2 at 2.31, 2 at 2.47 and 2 at 2.62 Å) [ZrCl₆ octahedron, uneven bonds, angles 81 to 102°]. Cl1 has 2 Zr at 2.47 and 2.62 Å (99° apart). Cl2 has 1 Zr at 2.31 Å. The shortest Zr–Zr distance is 3.88 Å.", "The strongest bonds, judged by their lengths, form chains, and the shortest contact between those is Cl–Cl at 3.40 Å.", "Formation energy: −2.011 eV per atom, from ω-Zr (space group P6/mmm; LDA puts this form 15 meV per atom lower than hcp Zr) and Cl₂ molecules.", "Magnetism: no moments survive from a start with parallel spins.", "Band gap (LDA): 3.34 eV, indirect, from Γ to a point near k = (0.37, 0, −0.48). The least direct gap is 3.37 eV, at a point near k = (0.39, 0, −0.47). Here k is in the reciprocal axes of the conventional cell."]}, "run_times": {"this_calculation": ["LDA single point (10 atoms, 45 k-points, spin-polarised): 6 s on 4 vCPUs (AMD EPYC).", "LDA relaxation (10 atoms, 45 k-points, 9 steps): 10 s on 4 vCPUs (AMD EPYC).", "LDA relaxation (10 atoms, 144 k-points, 2 steps): 12 s on 16 vCPUs (Intel Xeon).", "LDA single point with band energies, 3 runs (10 atoms, 40 k-points): from 5 s (bands at 26 k-points) to 9 s (bands at 86 k-points) on 4 vCPUs (AMD EPYC), summing to 20 s.", "Together these used 5.6 vCPU-minutes."]}}